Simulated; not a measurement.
{"formula": "BaCo2P2", "space_group": "P3_221", "property": "orbital make-up of the electronic states", "method": {"name": "r²SCAN, with Löwdin's projections of the states", "program": "our DFT code", "known_error": "In our tests on 61 crystals, our DFT code and VASP agreed within 0.05 eV on a centre and 1 point on a share nine times in ten, but another choice of orbitals often changes a share by 10 to 60% of itself, and typically moves a centre by 0.1 eV, or by 0.3 for an early metal's d and 0.7 for a metal's p."}, "notes": ["Our DFT code projects the states on free atoms' orbitals, made orthogonal by Löwdin's method, and our own script averages over energy, so counts and shares are approximate.", "A shell's centre is the mean energy of the middle 80% of its filled states, over all its element's atoms, and its marks are the means around their 10% and 90% points. Its count includes its share of the bonds, so a formally empty shell has one too.", "Energies are from the valence-band top, and states are counted down to −12 eV, or −17 for Ba 5p and P 3p. A shell may have gaps between its marks, so its centre is a mean and needn't be a level. Weight in a distant band can pull a mark far out, and the centre too.", "The shares of the highest filled and the lowest empty state are means over any states that are degenerate with them. Those within 0.3 eV can differ, since a flatter band nearby can outweigh that state.", "The rest of the states lies in shells that aren't named, such as most elements' outer s, or in no orbital, as between the atoms. Most metals' empty p shells aren't projected on, so their neighbours' counts and shares take in part of that weight.", "The empty d shell of Ba is projected on for the shares, and not for the counts.", "The d shell of Ba is wide enough to take in part of the neighbours' states, so its weight in the filled states can be too high.", "These states are calculated without spin–orbit coupling, which would split Ba 5p.", "The remaining notes are on the crystal's structure and ground state.", "r²SCAN puts the magnetic metals Cr, Fe and Co too low in energy beside many of their compounds, so one that has been made can seem unstable, most of all where that element is among its competing phases."], "caution": "The crystal's structure or ground state is in some doubt; see the notes after the results.", "values": {"filled_shells": {"Ba 5p": {"electrons_per_atom": 6.0, "centre_eV": -12.72, "lower_mark_eV": -13.6, "upper_mark_eV": -9.6}, "Co 3d": {"electrons_per_atom": 8.0, "centre_eV": -1.71, "lower_mark_eV": -3.8, "upper_mark_eV": -0.6}, "P 3p": {"electrons_per_atom": 4.0, "centre_eV": -3.69, "lower_mark_eV": -6.5, "upper_mark_eV": -1.4}}, "shares_within_0.3_eV_of_the_valence_band_top_percent": {"Co 3d": 63, "P 3p": 18, "Ba 5d": 12, "the rest": 7}, "shares_within_0.3_eV_of_the_conduction_band_bottom_percent": {"Co 3d": 62, "P 3p": 20, "Ba 5d": 8, "the rest": 9}, "shares_of_the_highest_filled_state_percent": {"Co 3d": 60, "P 3p": 18, "Ba 5d": 15, "the rest": 7}, "shares_of_the_lowest_empty_state_percent": {"Co 3d": 65, "P 3p": 17, "Ba 5d": 10, "the rest": 8}}, "structure": {"cell": {"a": 6.596, "c": 6.944}, "sites": [["Ba", "3a", 0.4055, 0, "2/3"], ["Co", "3a", 0.8822, 0, "2/3"], ["Co", "3b", 0.4871, 0, "1/6"], ["P", "6c", 0.1317, 0.7943, 0.0429]], "relaxed_in": "r²SCAN", "starting_structure": "a guess, made by putting other elements into a known structure and scaling its cell"}, "ground_state": {"method": "r²SCAN", "program": "our DFT code", "energy_above_hull_meV_per_atom": 236, "magnetic_order": "none"}, "notes_on_the_results": {"notes": ["The highest energy at which Ba 5p holds most of the states is −12.17 eV, with no empty range between that and the next filled states.", "The remaining notes are on the crystal's structure and ground state.", "The crystal lies 236 meV per atom above another structure of this formula, one built by analogy with a form of BaNi₂P₂, in space group I4/mmm.", "In r²SCAN, a gap as narrow as this crystal's is often half the real one, or less."]}, "run_times": {"this_property": ["Our DFT code, r²SCAN single point with density of states, 2 runs (15 atoms, 5×5×5 k-mesh, 800-point k-mesh for the density of states): 23 to 54 s each on 16 vCPUs.", "Of these, the runs added for the analysis of the shells (methods run: r²SCAN) used 14 vCPU-minutes.", "Of these, the runs added for the analysis of the band edges (methods run: r²SCAN) used 6.1 vCPU-minutes.", "A calculation may also rest on runs that weren't added for it."]}}